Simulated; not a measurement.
{"formula": "Cs3La3HfS8", "space_group": "R-3m", "property": "orbital make-up of the electronic states", "method": {"name": "r²SCAN+rVV10, with Löwdin's projections of the states", "program": "our DFT code", "known_error": "In our tests on 61 crystals, our DFT code and VASP agreed within 0.05 eV on a centre and 1 point on a share nine times in ten, but another choice of orbitals often changes a share by 10 to 60% of itself, and typically moves a centre by 0.1 eV, or by 0.3 for an early metal's d and 0.7 for a metal's p."}, "notes": ["Our DFT code projects the states on free atoms' orbitals, made orthogonal by Löwdin's method, and our own script averages over energy, so counts and shares are approximate.", "A shell's centre is the mean energy of the middle 80% of its filled states, over all its element's atoms, and its marks are the means around their 10% and 90% points. Its count includes its share of the bonds, so a formally empty shell has one too.", "Energies are from the valence-band top, and states are counted down to −12 eV, or −17 for Cs 5p, La 5d, Hf 5d and S 3p. A shell may have gaps between its marks, so its centre is a mean and needn't be a level. Weight in a distant band can pull a mark far out, and the centre too.", "The shares of the highest filled and the lowest empty state are means over any states that are degenerate with them. Those within 0.3 eV can differ, since a flatter band nearby can outweigh that state.", "The rest of the states lies in shells that aren't named, such as most elements' outer s, or in no orbital, as between the atoms. Most metals' empty p shells aren't projected on, so their neighbours' counts and shares take in part of that weight.", "The empty d shell of Cs isn't projected on, so the other atoms' shares take in part of that weight.", "The d shell of La is wide enough to take in part of the neighbours' states, so its weight in the filled states can be too high.", "The f shell of La is empty in the free atom, so its count is mixed in from other states, and its weight in the filled states depends much on the projection.", "These states are calculated without spin–orbit coupling, which would split Cs 5p and Hf 5d.", "The remaining notes are on the crystal's structure and ground state.", "The gap in r²SCAN+rVV10 is typically 20 to 30% too narrow, by our tests."], "structure": {"cell": {"a": 8.32, "c": 24.444}, "sites": [["Cs", "9d", 0.5, 0, 0.5], ["La", "9e", 0.5, 0, 0], ["Hf", "3a", 0, 0, 0], ["S", "6c", 0, 0, 0.2699], ["S", "18h", 0.1501, 0.8499, 0.0586]], "relaxed_in": "r²SCAN+rVV10", "starting_structure": "a calculated one from the Alexandria database"}, "values": {"filled_shells": {"Cs 5p": {"electrons_per_atom": 6.0, "centre_eV": -7.58, "lower_mark_eV": -8.0, "upper_mark_eV": -7.4}, "La 5d": {"electrons_per_atom": 1.7, "centre_eV": null, "lower_mark_eV": null, "upper_mark_eV": -0.7}, "La 4f": {"electrons_per_atom": 0.2, "centre_eV": -0.68, "lower_mark_eV": -4.0, "upper_mark_eV": -0.1}, "Hf 5d": {"electrons_per_atom": 2.5, "centre_eV": null, "lower_mark_eV": null, "upper_mark_eV": -1.3}, "S 3p": {"electrons_per_atom": 4.9, "centre_eV": -1.21, "lower_mark_eV": -2.4, "upper_mark_eV": -0.2}}, "shares_within_0.3_eV_of_the_valence_band_top_percent": {"S 3p": 91, "La 4f": 3, "La 5d": 2, "the rest": 4}, "shares_within_0.3_eV_of_the_conduction_band_bottom_percent": {"La 5d": 50, "Hf 5d": 23, "S 3p": 11, "La 4f": 2, "the rest": 15}, "shares_of_the_highest_filled_state_percent": {"S 3p": 92, "La 4f": 6, "the rest": 2}, "shares_of_the_lowest_empty_state_percent": {"La 5d": 52, "Hf 5d": 22, "S 3p": 9, "the rest": 17}}, "ground_state": {"method": "r²SCAN+rVV10", "program": "our DFT code", "energy_above_hull_meV_per_atom": 40, "magnetic_order": "none"}, "notes_on_the_results": {"notes": ["Part of La 5d lies far down, among the s bands, which pull its lower mark down to −11.0 eV, and can pull its centre too, which comes out at −2.70 eV, so neither is given as a value.", "Part of Hf 5d lies far down, among the s bands, which pull its lower mark down to −10.4 eV, and can pull its centre too, which comes out at −2.68 eV, so neither is given as a value.", "The highest energy at which Cs 5p holds most of the states is −7.26 eV, and the next band begins 4.05 eV above that."]}, "run_times": {"this_property": ["Our DFT code, r²SCAN+rVV10 single point with density of states (15 atoms, 4×4×4 k-mesh, 8×8×8 k-mesh for the density of states): 17 s on 16 vCPUs (AMD EPYC)."]}}